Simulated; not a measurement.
{"subject": "GaSb with Se on 1.56% of the Sb sites (2.7×10²⁰ cm⁻³)", "series": ["Dopants on 1.56% of the Sb sites of GaSb (2.7×10²⁰ cm⁻³)", "Se on Sb in GaSb"], "host": {"name": "GaSb", "space_group": "F-43m", "conventional_vectors_ang": {"a": [0.0, 0.0, -6.105], "b": [0.0, 6.105, 0.0], "c": [6.105, 0.0, 0.0]}, "about": "Its lattice was relaxed beforehand in our DFT code, with r²SCAN+rVV10.", "conduction_edge_at": "Γ", "valence_edge_at": "Γ"}, "cell": {"about": "One neutral dopant in a periodic cell with the undoped lattice, so the dopants form an ordered array, all of them substitutional, with no pairs, clusters or compensating defects. It doesn't show whether so much can be dissolved, or how much of it would be active in a real sample. In particular, one neutral dopant can't form a negative DX centre by taking another's electron.", "formula": "Ga64Sb63Se", "nearest_dopants_apart_ang": 17.3, "vectors_ang": [[0.0, 12.209, 12.209], [12.209, 0.0, 12.209], [12.209, 12.209, 0.0]]}, "structure": {"method": "r²SCAN in VASP 6.6.1 (our patched build), on a k-mesh of 3×3×3, through Γ, with our own optimiser. PBEsol first relaxed 6 starts with no symmetry in a cell of 64 atoms: the dopant on its site, with its neighbours moved out or in, with a bond broken in either of two ways, and shaken. r²SCAN then relaxed the lowest few there, each with the symmetry that it nearly had, and the best once more with no symmetry and a bond stretched. The lowest, and up to three others that might be lower at this concentration, were then relaxed in this cell. A form with less symmetry is taken only if it's lower by about 0.03 eV. In r²SCAN, a dopant whose valence differs from the replaced atom's began with a moment, and unless one is given lost it, or was lower without it. A hybrid's own relaxation, which wasn't run, might trap a carrier that this leaves free.", "site": "Sb site, beside 4 Ga", "point_group": "-43m", "keeps_the_site's_symmetry": true, "dopant's_move_ang": 0.0, "bonds_ang": ["Ga 2.613", "Ga 2.613", "Ga 2.613", "Ga 2.613"], "the_replaced_atom's_bonds_ang": ["Ga 2.643", "Ga 2.643", "Ga 2.643", "Ga 2.643"], "atoms_near_the_dopant_ang": ["Se 0.000 0.000 0.000", "Ga -1.508 1.508 1.508", "Ga -1.508 -1.508 -1.508", "Ga 1.508 1.508 -1.508", "Ga 1.508 -1.508 1.508"]}, "lattice_strain": {"no_result": "It's left out, as this cell's k-mesh is too coarse. "}, "bands": {"method": "Each method is a self-consistent run in VASP 6.6.1 (our patched build) on the structure above, with a Gaussian smearing of 0.08 eV and no spin–orbit coupling. Our own script unfolds its orbitals by projecting them on the host's Bloch states. A doped cell's band edge is where most of the weight of the host's edge state has gone, so the dopant's own states may lie in the gap beyond it. Where the dopant splits degenerate states, an edge or valley is the mean of those that fold onto one k-point of the cell. Changes are from the same cell with no dopant, and an edge's own shift is against the mean potential at the cores of the host's atoms beyond the dopant's neighbours. A share on an atom is that of the weight within all the atoms' spheres. Carriers count as free where over half of their orbital (or 35%, if that gives a whole number of them) lies on the host's few states nearest the edge, or nearly all on its nearest dozen, and the edge itself holds some. Two filled orbitals that share one such state evenly count as one. The plane waves reach 430 eV, with the PAW files Ga_d_GW, Sb_GW and Se_GW. The undoped host's Fermi surface for that many carriers comes from fine k-meshes of its primitive cell, in the same method, at 0 K, and gives the rigid bands' values. The unfolded band's shift and slope at 2 pairs of k-points then give the values with the dopant, and those with the same carriers in a uniform background in its place. Those points lie away from the array's Bragg planes, on HSE06's surface for the nearest of 0.5, 1, 2 or 3 carriers in the cell. An ordered array also slows an orbital just by mixing in the host's states that it folds nearby, as a random alloy wouldn't. So the slope is divided by that which the same mixture of up to 14 of the nearest would have in the rigid bands. The Fermi level and the edges keep the array's repulsion between those states, except among nearly level ones, whose mean is taken. The optical mass is ne²/ε₀ωp², with ωp unscreened, so a measured plasma edge lies lower by about √ε∞. It has no enhancement by phonons. None of these functionals has the carriers' dynamical screening, which narrows a real doped crystal's gap, and only the hybrid has part of their exchange. The absorption edge is the lowest vertical transition that the carriers don't block, whether or not it's allowed, with no excitons or band tails. The band that holds no carriers is taken to shift as its edge does.", "known_error": "The masses missed our check against measured plasma energies: for 10 pairs of host and dopant, HSE06's median error was 32%, and the meta-GGAs' 19 to 34%. In HSE06, Mo in In₂O₃ got no mass, and counts as a miss. P in Ge was within 1%, Sn in In₂O₃ about 10% too light, C in GaAs 45% too heavy, and Nb in SrTiO₃ 65% too light. Two labs' masses for Al in ZnO themselves differ by a factor of 1.8. The rise of the absorption edge, or of the Fermi level over the valence edge, missed our check: for 10 donors in oxides and GaN, HSE06's was always above the measured one, by a median of 0.24 eV, or 82%, and the meta-GGAs' by 0.23 to 0.29 eV. It had the right order in 39 of the 41 pairs of one lab's samples that differ by over 0.05 eV. The gap's narrowing by carriers missed our check: for Si in β-Ga₂O₃ and Zn in GaAs, HSE06 gave only about 12% of that inferred from measurements, and the meta-GGAs about 5%. In our tests on F in ZnO and Al in Si, a cutoff of 620 eV with finer grids moved the meta-GGAs' change of gap, Fermi level and mass by at most 1%. For Al in 54 atoms of Si, a finer k-mesh moved HSE06's by 3%, 1% and under 1%. The array's shape matters. For 147 dopants in two shapes of cell, scaled to one concentration, r²SCAN's change of gap differed by a median of 0.012 eV (28% of it), and for one in ten by over 0.04 eV, or more than its own size. Between two shapes of cell, for 120 donors and acceptors in r²SCAN, the dopant's effect on the Fermi level differed by a median of 0.006 eV (2% of its depth), and for one in ten by over 0.04 eV (9%). Its effect on the mass differed by under 4% of the mass for nine in ten. ", "r²SCAN, a meta-GGA": {"k_mesh": "3×3×3, through Γ", "spin": "It was run without spin.", "outcome": "Each dopant gives 1 free electron to the host's conduction band, or 2.7×10²⁰ cm⁻³.", "gap_change_eV": -0.202, "conduction_edge": {"shift_eV": -0.24, "weight_kept_percent": 50, "on_the_dopant_percent": 3.9, "split_between": [{"shift_eV": -0.24, "weight_percent": 50}, {"shift_eV": 0.084, "weight_percent": 43}]}, "valence_edge": {"shift_eV": -0.037, "weight_kept_percent": 98, "on_the_dopant_percent": 0.5}, "next_valleys": [{"band": "conduction", "at": "L", "from_the_edge_when_undoped_eV": 0.194, "change_eV": 0.209}, {"band": "conduction", "at": "0.81 of the way from Γ to X", "from_the_edge_when_undoped_eV": 0.558, "change_eV": null}], "free_electrons": {"with_the_dopant": {"fermi_level_above_the_conduction_edge_eV": 0.614, "fermi_level_above_the_valence_edge_eV": 0.918, "absorption_edge's_rise_eV": 0.426, "optical_mass_in_electron_masses": 0.154, "unscreened_plasma_energy_eV": 1.57}, "undoped_in_a_uniform_background": {"gap_change_eV": 0.0, "fermi_level_above_the_conduction_edge_eV": 0.422, "absorption_edge's_rise_eV": 0.437, "optical_mass_in_electron_masses": 0.151, "unscreened_plasma_energy_eV": 1.58}, "undoped_with_rigid_bands": {"fermi_level_above_the_conduction_edge_eV": 0.424, "absorption_edge's_rise_eV": 0.439, "optical_mass_in_electron_masses": 0.151, "unscreened_plasma_energy_eV": 1.58, "states_at_the_fermi_level_per_eV_cm3": 1.9e+21}, "rigid_bands'_change_with_spin_orbit_coupling": {"fermi_level's_depth_eV": -0.004, "optical_mass_percent": 1}}, "band_at_the_fermi_surface": {"slope_over_the_undoped_band's": 0.98, "at_each_pair_of_k_points": [0.99, 0.98], "with_only_the_seven_nearest_put_down_to_the_array": 0.98, "with_the_array's_own_slowing": 0.98, "weight_kept_percent": 96, "on_the_dopant_percent": 3.5, "mostly_in_its_shell": "s", "on_the_replaced_atom_when_undoped_percent": 0.8}}, "TASK, a meta-GGA made for band gaps": {"k_mesh": "3×3×3, through Γ", "spin": "It was run without spin.", "outcome": "Each dopant gives 1 free electron to the host's conduction band, or 2.7×10²⁰ cm⁻³.", "gap_change_eV": -0.209, "conduction_edge": {"shift_eV": -0.25, "weight_kept_percent": 53, "on_the_dopant_percent": 3.9, "split_between": [{"shift_eV": -0.25, "weight_percent": 52}, {"shift_eV": 0.088, "weight_percent": 42}]}, "valence_edge": {"shift_eV": -0.041, "weight_kept_percent": 98, "on_the_dopant_percent": 0.5}, "next_valleys": [{"band": "conduction", "at": "L", "from_the_edge_when_undoped_eV": 0.217, "change_eV": 0.207}, {"band": "conduction", "at": "0.81 of the way from Γ to X", "from_the_edge_when_undoped_eV": 0.67, "change_eV": 0.245}], "free_electrons": {"undoped_in_a_uniform_background": {"gap_change_eV": -0.001, "fermi_level_above_the_conduction_edge_eV": 0.427, "absorption_edge's_rise_eV": 0.448, "optical_mass_in_electron_masses": 0.158, "unscreened_plasma_energy_eV": 1.55}, "undoped_with_rigid_bands": {"fermi_level_above_the_conduction_edge_eV": 0.431, "absorption_edge's_rise_eV": 0.453, "optical_mass_in_electron_masses": 0.158, "unscreened_plasma_energy_eV": 1.55, "states_at_the_fermi_level_per_eV_cm3": 2e+21}}, "notes": ["We couldn't follow the unfolded band at the sampled k-points, where the dopant mixes strongly with it or another band crosses it, so it's given no Fermi level or mass."]}, "LAK, a meta-GGA made for gaps and bonding": {"k_mesh": "3×3×3, through Γ", "spin": "It was run without spin.", "outcome": "Each dopant gives 1 free electron to the host's conduction band, or 2.7×10²⁰ cm⁻³.", "conduction_edge": {"note": "It isn't well defined, since the dopant spreads its weight over levels that lie well apart.", "split_between": [{"shift_eV": -0.277, "weight_percent": 41}, {"shift_eV": 0.049, "weight_percent": 51}]}, "valence_edge": {"shift_eV": -0.037, "weight_kept_percent": 98, "on_the_dopant_percent": 0.5}, "next_valleys": [{"band": "conduction", "at": "L", "from_the_edge_when_undoped_eV": 0.129, "change_eV": null}, {"band": "conduction", "at": "0.81 of the way from Γ to X", "from_the_edge_when_undoped_eV": 0.464, "change_eV": null}], "free_electrons": {"with_the_dopant": {"fermi_level_above_the_valence_edge_eV": 1.097, "absorption_edge's_rise_eV": 0.35, "optical_mass_in_electron_masses": 0.164, "unscreened_plasma_energy_eV": 1.52}, "undoped_in_a_uniform_background": {"gap_change_eV": -0.003, "fermi_level_above_the_conduction_edge_eV": 0.348, "absorption_edge's_rise_eV": 0.359, "optical_mass_in_electron_masses": 0.16, "unscreened_plasma_energy_eV": 1.54}, "undoped_with_rigid_bands": {"fermi_level_above_the_conduction_edge_eV": 0.349, "absorption_edge's_rise_eV": 0.363, "optical_mass_in_electron_masses": 0.16, "unscreened_plasma_energy_eV": 1.54, "states_at_the_fermi_level_per_eV_cm3": 2e+21}}, "band_at_the_fermi_surface": {"slope_over_the_undoped_band's": 0.98, "at_each_pair_of_k_points": [0.98, 0.98], "with_only_the_seven_nearest_put_down_to_the_array": 0.98, "with_the_array's_own_slowing": 0.98, "weight_kept_percent": 96, "on_the_dopant_percent": 3.4, "mostly_in_its_shell": "s", "on_the_replaced_atom_when_undoped_percent": 0.8}}, "no_result": {"HSE06": "It wasn't run in this cell."}}, "run_times": ["PBEsol relaxation of a doped cell in VASP, 6 runs (64 atoms): 125 to 265 s each on 16 vCPUs (AMD EPYC, Intel Xeon).", "r²SCAN relaxation of a doped cell in VASP, 3 runs (64 to 128 atoms): 1,726 to 8,345 s each on 32 vCPUs (AMD EPYC, Intel Xeon).", "r²SCAN bands of the doped cell in VASP (128 atoms): 5,817 s on 32 vCPUs (AMD EPYC).", "r²SCAN bands of the undoped cell in VASP (128 atoms): 4,865 s on 32 vCPUs (AMD EPYC).", "r²SCAN bands of the undoped cell with carriers in a uniform background in VASP (128 atoms): 7,520 s on 32 vCPUs (Intel Xeon).", "TASK bands of the doped cell in VASP (128 atoms): 7,176 s on 32 vCPUs (AMD EPYC).", "TASK bands of the undoped cell in VASP (128 atoms): 8,725 s on 32 vCPUs (AMD EPYC).", "TASK bands of the undoped cell with carriers in a uniform background in VASP (128 atoms): 9,955 s on 32 vCPUs (AMD EPYC).", "LAK bands of the doped cell in VASP (128 atoms): 3,218 s on 32 vCPUs (Intel Xeon).", "LAK bands of the undoped cell in VASP (128 atoms): 3,931 s on 32 vCPUs (Intel Xeon).", "LAK bands of the undoped cell with carriers in a uniform background in VASP (128 atoms): 3,638 s on 32 vCPUs (AMD EPYC).", "r²SCAN stress of the doped cell in VASP (128 atoms): 5,613 s on 60 vCPUs (Intel Xeon).", "r²SCAN stress of the undoped cell in VASP (128 atoms): 9,825 s on 60 vCPUs (Intel Xeon)."]}